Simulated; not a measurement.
{"formula": "Sr2Si", "space_group": "P6_3/mmc", "property": "band gap", "method": {"name": "HSE06, without phonons or spin–orbit coupling", "program": "dft", "known_error": "In our tests HSE06 closed several narrow gaps, of up to 0.3 eV, and an optical one of 0.75 eV. A zero can also be false where the real crystal has a lower symmetry."}, "structure": {"cell": {"a": 5.394, "c": 7.541}, "sites": [["Sr", "2a", 0, 0, 0], ["Sr", "2c", "1/3", "2/3", 0.25], ["Si", "2d", "1/3", "2/3", 0.75]], "relaxed_in": "r²SCAN", "starting_structure": "a calculated one from the Materials Project"}, "values": {"band_gap_eV": 0.0}, "ground_state": {"method": "r²SCAN", "program": "dft", "energy_above_hull_meV_per_atom": 81, "band_gap_eV": 0.0, "magnetic_order": "none"}, "notes_on_the_results": {"notes": ["The valence and conduction bands overlap, by at least 0.26 eV.", "The remaining notes are on the crystal's structure and ground state.", "The crystal lies 81 meV per atom above another structure of this formula, a measured one (COD 1520913) in space group Pnma."]}, "run_times": {"this_property": ["HSE06 single point with band energies (6 atoms, 100 k-points, bands at 4 k-points): 20 s on 16 vCPUs (Intel Xeon)."]}}